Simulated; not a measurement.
{"formula": "Sr4As2O", "space_group": "I4/mmm", "property": "point defect", "of": {"defect": "C on As's site"}, "method": {"name": "r²SCAN+rVV10 supercell at one k-point, searched from several starting structures in PBEsol, corrected for its size, and set against HSE06's band edges", "program": "VASP 6.6.1, with our DFT code for the band edges and the permittivity, and pydefect 0.10.1 for the correction", "known_error": "Twenty-four acceptors' levels were 0.26 eV from measured ones on average, and mostly too deep; formation energies were 0.5 eV off for Schottky and Frenkel pairs, nearly all in halides, and a like calculation of neutral oxygen vacancies was 0.8 eV off."}, "notes": ["Charges from +1 to −1 were calculated, in a supercell of 56 atoms whose images lie 9.7 Å apart. There, at one mean-value k-point, away from Γ, VASP relaxed eleven defect structures with PBEsol, and then, with r²SCAN+rVV10, the best at each charge that the defect held. A relaxation stops, often at its first step in the second functional, once it is predicted to gain under 4 meV more in the first or 8 meV in the second, and that gain is counted. One that runs out of steps may have up to 50 meV left. The size correction (after Kumagai and Oba) uses a static permittivity of 25 to 44 by axis.", "O₂ is taken as no richer than at 1000 K and 1 bar, and all else is at 0 K.", "Each charge's spin was chosen at a k-point that splits degenerate levels, and in PBEsol unless another came close there, so a higher one may be the true one. Only the nearest neighbours are listed, so longer bonds may be left out.", "The remaining notes are on the crystal's structure and ground state.", "The gap in r²SCAN+rVV10 is typically 20 to 30% too narrow, by our tests."], "caution": "Some of these results are doubtful; see the notes after them.", "values": {"host_band_gap_eV": 1.83, "stable_charges": [1, 0, -1], "transition_levels": [{"charges": "+1/0", "above_valence_band_eV": 0.43, "below_conduction_band_eV": 1.4}, {"charges": "0/-1", "above_valence_band_eV": 1.11, "below_conduction_band_eV": 0.72}], "formation_energy_with_fermi_level_at_valence_band_top_eV": {"+1": 2.15, "0": 2.58, "-1": 3.69}, "formation_energy_with_fermi_level_in_mid_gap_eV": 2.58, "growth_for_these_energies": {"favours_the_defect": "most", "chemical_potentials_from_elements_at_0_K_eV": {"C": -0.32, "As": -3.54}, "in_equilibrium_with": ["elemental Sr", "solid SrO from the Materials Project", "solid Sr₂C₃ from our own calculations"]}, "unpaired_electrons": {"+1": 2, "0": 1, "-1": 0}, "capture_of_a_carrier": {"charge_before": -1, "captures": "hole", "zero_phonon_line_eV": 1.11, "relaxation_energy_eV": 0.43, "mean_phonon_energy_meV": 22, "huang_rhys_factor": null, "classical_barrier_to_nonradiative_capture_eV": 0.27, "emission_peak_if_radiative_eV": 0.68, "emission_width_at_300_K_eV": 0.36}}, "structure": {"cell": {"a": 4.827, "c": 16.284}, "sites": [["Sr", "4c", 0, 0.5, 0], ["Sr", "4e", 0, 0, 0.1731], ["As", "4e", 0, 0, 0.364], ["O", "2a", 0, 0, 0]], "relaxed_in": "r²SCAN+rVV10", "starting_structure": "a calculated one from the Materials Project"}, "ground_state": {"method": "r²SCAN+rVV10", "program": "our DFT code", "energy_above_hull_meV_per_atom": 0, "magnetic_order": "none"}, "notes_on_the_results": {"notes": ["Aligned by the mean electrostatic potential, HSE06's valence-band top lies 0.24 eV below r²SCAN+rVV10's, and its conduction-band bottom 0.10 eV above r²SCAN+rVV10's, whose gap is 1.49 eV with the supercell's settings. Unless it is said below, a deep level stays put while those edges move, so its depth changes by that edge's shift.", "At a charge of −1, it has 6 Sr at 2.70 to 2.97 Å, where As had 9 Sr at 3.11 to 3.47 Å (of which 3 Sr are now 3.73 to 4.19 Å away), and lies 0.6 Å off the site. At a charge of 0, with one unpaired electron and 75% of the atoms' spin on one C, it has 5 Sr at 2.62 to 2.93 Å, where As had 9 Sr at 3.11 to 3.47 Å (of which 4 Sr are now 3.70 Å away), and one Sr atom has moved 0.7 Å towards the defect's site. At a charge of +1, with two unpaired electrons and 80% of the atoms' spin on one C, it has 6 Sr at 2.87 to 3.66 Å, where As had 9 Sr at 3.11 to 3.47 Å (of which 3 Sr are now 3.68 to 3.75 Å away).", "At a charge of −1 the defect can capture a hole from the valence-band top, which frees 1.11 eV. The atoms then move, by 9.6 amu^½ Å in mass-weighted distance, and give 0.43 eV to phonons, so the emission peaks at 0.68 eV. Of that relaxation, 0.17 eV is the correction for the cell's size, mostly for the ions' polarisation beyond it. The motion and its forces are only those within the cell. By the forces that set off that motion, the phonons' mean energy is 22 meV, and so the Huang–Rhys factor is 19. That makes the band 0.23 eV wide at half its height in the cold, and 0.36 eV at 300 K. The two states' parabolas cross 0.27 eV up, which is the classical barrier to capture without light. Any error in HSE06's gap passes into these energies. Stiff modes rule the phonons' mean energy, and far softer ones the atoms' motion, so that Huang–Rhys factor can't be trusted. In our tests in GaN, this method's emission peaks were 0.15 to 0.9 eV too low.", "At a charge of +1 at least one starting structure didn't settle, or rearranged the whole cell, and is left out."]}, "run_times": {"this_property": ["Our DFT code, r²SCAN single point, 2 runs (7 atoms): 6 s (75 k-points) and 7 s (243 k-points) on 4 vCPUs (AMD EPYC).", "Our DFT code, r²SCAN single point with band energies, 2 runs (7 atoms, 75 k-points): 6 s (bands at 6 k-points) and 13 s (bands at 39 k-points) on 4 vCPUs (AMD EPYC).", "Our DFT code, HSE06 single point with band energies (7 atoms, 75 k-points, bands at 1 k-point): 24 s on 16 vCPUs (AMD EPYC).", "Our DFT code, r²SCAN single point with band energies (7 atoms, 147 k-points, bands at 4 k-points): 8 s on 4 vCPUs (AMD EPYC).", "Our DFT code, r²SCAN DFPT Γ-point phonons, permittivity and Born charges with their ground state (7 atoms, 72 k-points, further k-points of its own for the field's response): 18 s on 16 vCPUs (AMD EPYC).", "Our DFT code, r²SCAN DFPT Γ-point phonons with their ground state (7 atoms, 392 k-points): 32 s on 16 vCPUs (AMD EPYC).", "pydefect, finite-size charge corrections, 11 runs: 2 to 3 s each on 4 vCPUs (AMD EPYC), summing to 30 s.", "Its runs, timed or not, include those on the perfect crystal, and any on an element, but not those behind its hull of competing phases."]}}